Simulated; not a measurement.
{"formula": "La4CuAl", "space_group": "P2_1/m", "property": "orbital make-up of the electronic states", "method": {"name": "r²SCAN, with Löwdin's projections of the states", "program": "our DFT code", "known_error": "In our tests on 61 crystals, our DFT code and VASP agreed within 0.05 eV on a centre and 1 point on a share nine times in ten, but another choice of orbitals often changes a share by 10 to 60% of itself, and typically moves a centre by 0.1 eV, or by 0.3 for an early metal's d and 0.7 for a metal's p."}, "notes": ["Our DFT code projects the states on free atoms' orbitals, made orthogonal by Löwdin's method, and our own script averages over energy, so counts and shares are approximate.", "A shell's centre is the mean energy of the middle 80% of its filled states, over all its element's atoms, and its marks are the means around their 10% and 90% points. Its count includes its share of the bonds, so a formally empty shell has one too.", "Energies are from the Fermi level, and states are counted down to −12 eV, or −17 for La 5d and Al 3p. A shell may have gaps between its marks, so its centre is a mean and needn't be a level. Weight in a distant band can pull a mark far out, and the centre too.", "Densities of states are of both spins, and are converged to about 5%, except beside narrow peaks and in dips. Those at the Fermi level are averaged over about 0.1 eV, so beside a steep edge they take in its tail.", "The rest of the states lies in shells that aren't named, such as most elements' outer s, or in no orbital, as between the atoms. Most metals' empty p shells aren't projected on, so their neighbours' counts and shares take in part of that weight.", "The d shell of La is wide enough to take in part of the neighbours' states, so its weight in the filled states and at the Fermi level can be too high.", "The f shell of La is empty in the free atom, so its count is mixed in from other states, and its weight in the filled states and at the Fermi level depends much on the projection."], "structure": {"cell": {"a": 5.417, "b": 7.354, "c": 8.973, "beta": 99.54}, "sites": [["La", "2e", 0.1599, 0.25, 0.0448], ["La", "2e", 0.7901, 0.25, 0.6216], ["La", "4f", 0.3314, 0.5218, 0.7229], ["Cu", "2e", 0.6432, 0.25, 0.9468], ["Al", "2e", 0.2239, 0.25, 0.4109]], "relaxed_in": "r²SCAN", "starting_structure": "a calculated one from the Alexandria database"}, "values": {"filled_shells": {"La 5d": {"electrons_per_atom": 2.4, "centre_eV": -1.28, "lower_mark_eV": -3.8, "upper_mark_eV": -0.2}, "La 4f": {"electrons_per_atom": 0.1, "centre_eV": -0.98, "lower_mark_eV": -3.2, "upper_mark_eV": -0.1}, "Cu 3d": {"electrons_per_atom": 9.6, "centre_eV": -3.13, "lower_mark_eV": -3.4, "upper_mark_eV": -2.8}, "Al 3p": {"electrons_per_atom": 2.0, "centre_eV": -1.31, "lower_mark_eV": -2.0, "upper_mark_eV": -0.4}}, "states_at_the_fermi_level_per_eV_per_atom": 0.95, "mean_states_per_eV_per_atom_in_ranges_from_the_fermi_level": {"−1.5 to 0 eV": 0.99, "−0.3 to 0 eV": 1.06, "0 to 0.3 eV": 0.79, "0 to 1.5 eV": 1.29}, "shares_at_the_fermi_level_percent": {"La 5d": 69, "Al 3p": 8, "La 4f": 8, "Cu 3d": 2, "the rest": 14}, "states_at_the_fermi_level_per_eV_per_atom_of_its_element": {"La 5d": 0.98, "La 4f": 0.11, "Cu 3d": 0.091, "Al 3p": 0.46}}, "ground_state": {"method": "r²SCAN", "program": "our DFT code", "energy_above_hull_meV_per_atom": 41, "magnetic_order": "none"}, "notes_on_the_results": {"notes": ["Within 1.5 eV of the Fermi level the density of states, per eV and atom and averaged over about 0.1 eV, is highest (1.87) at +1.25 eV. Within 1.5 eV of the Fermi level it is lowest (0.76) at −1.00 eV."]}, "run_times": {"this_property": ["Our DFT code, r²SCAN single point with density of states (12 atoms, 140 k-points, 864-point k-mesh for the density of states): 64 s on 16 vCPUs (AMD EPYC)."]}}